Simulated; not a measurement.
{"material": "amorphous Ta₇₉La₁₄Al₇ oxide", "nominal_atomic_percent": {"Al": 2.13, "La": 4.26, "O": 69.6, "Ta": 24.01}, "how_its_cells_were_made": "The learned potential PET-MAD-S 1.6 cooled 6 melts of about 99 atoms (starting temperature 4000 to 4500 K) at 88 to 99 K/ps, with its pressure corrected to DFT's, to 45% of their starting temperature, and then to 300 K in a few ps. VASP, in r²SCAN+rVV10 without spin, then relaxed each glass's atoms and volume at 0 K. Springs kept the hot anions from pairing. So fast a quench leaves more disorder than a real glass has, and the composition may really crystallise or unmix.", "cells": 6, "density": {"method": "The volume that VASP's r²SCAN+rVV10 gave after the learned potential's quench.", "known_error": "It was 4% from the measured density (root mean square) in 45 oxide glasses and dense films.", "g_per_cm3": 7.1}, "thermal_conductivity": {"method": "Calculated by the harmonic theory of Allen and Feldman, in r²SCAN+rVV10 without spin, by our plane-wave PAW DFT code. That relaxed each cell's atoms again at its volume, to 0.003 eV/Å, and found its force constants by perturbation theory, at 500 eV and Γ. They were interpolated to 4×4×4 wavevectors, with the long-ranged forces of the Born charges. A mode's diffusivity sums its couplings to the others by the heat flux, and we gave that sum's delta function a Gaussian's standard deviation of 1.1 meV, which is four spacings of the lower half of the modes. The modes have Bose–Einstein statistics, and the structure is frozen at every temperature. Anharmonicity, the long free paths of sound waves, any electrons' heat and a film's interfaces are left out.", "known_error": "It usually reads low, and it failed its check on films. For about 55 bulk oxide glasses at room temperature, it gave a median 0.8 of the measured value, and 0.65 to 1.1 for eight in ten. About a quarter of those were measured as diffusivities, which we multiplied by our own heat capacities. For 19 oxide and nitride films the median was 0.8 too, but that range was 0.5 to 1.6, and it predicted the changes between one laboratory's films no better than assuming none. In–Zn and In–Ga–Zn oxides read 0.45 to 0.75, and no oxide of Hf or Zr could be checked. Other temperatures are nearly unchecked, and the cold values can be much lower still, as Si₃N₄'s was at 100 K.", "numerical_tests": "In tests on three to fourteen oxide cells each, other k-points, a higher cutoff or HSE06 moved the value at 300 K by under 2%. Twice the atoms moved Al₂O₃'s by 2%, and SiO₂'s by −1 ± 8%. VASP's force constants, with our own sum, agreed within 3% in two cells.", "cautions": ["Some of these results are doubtful; see the notes after them."], "at_300_k_w_per_m_k": 0.628, "its_standard_error_over_the_cells": 0.01, "by_cell_at_300_k_w_per_m_k": {"1": 0.639, "2": 0.622, "3": 0.642, "4": 0.651, "5": 0.647, "6": 0.569}, "thermal_diffusivity_at_300_k_mm2_per_s": 0.292, "by_temperature_w_per_m_k": {"100 K": 0.338, "150 K": 0.447, "200 K": 0.526, "250 K": 0.585, "300 K": 0.628, "400 K": 0.686, "500 K": 0.72, "600 K": 0.741}, "notes_on_the_results": {"cautions": ["In cells 4 and 6, some interpolated modes away from Γ are imaginary, and are left out."]}}, "minimum_thermal_conductivity": {"method": "Cahill and Pohl's formula, for comparison, with the speeds of sound from Voigt's averages of VASP's r²SCAN+rVV10 elastic constants. For those a learned potential proposed how the ions follow a strain.", "known_error": "For about 75 oxides and nitrides, the value at 300 K was a median 1.0 times the measured one, and 0.7 to 1.6 for eight in ten. Such cells' Young's moduli average about a fifth under the measured ones, so the speeds are probably a tenth low.", "longitudinal_and_transverse_speeds_km_per_s": [3.98, 2.14], "at_300_k_w_per_m_k": 0.73, "at_high_temperature_w_per_m_k": 0.78}, "thermodynamics": {"method": "Our harmonic sums over the same r²SCAN+rVV10 modes of our DFT code, at constant volume.", "known_error": "They weren't checked against measurements. They leave out anharmonicity, expansion, the glass transition and the configurational entropy.", "heat_capacity_j_per_g_k": {"100 K": 0.135, "150 K": 0.195, "200 K": 0.241, "250 K": 0.276, "300 K": 0.303, "400 K": 0.339, "500 K": 0.36, "600 K": 0.373}, "vibrational_entropy_at_300_k_j_per_k_and_mole_of_atoms": 20.8, "zero_point_energy_mev_per_atom": 70.8}, "vibrations": {"method": "Our sums over the same harmonic r²SCAN+rVV10 modes and Allen–Feldman diffusivities of our DFT code, with the cells pooled. A participation ratio is 1 where all atoms share a mode's energy equally.", "known_error": "They weren't checked against measurements. In four cells of various glasses, VASP's wavenumbers agreed within about 5 cm⁻¹ (root mean square). So small a cell describes the lowest band poorly, and overstates a localised mode's participation ratio.", "columns": ["per cent of the modes", "their mean diffusivity in mm²/s", "per cent of the conductivity at 300 K", "their mean participation ratio at Γ", "per cent of the infrared intensity at Γ, by the Born charges of every cell"], "by_wavenumber_per_cm": {"0 to 100": [12.0, 0.476, 26.3, 0.24, 0.9], "100 to 200": [18.1, 0.304, 24.4, 0.34, 5.0], "200 to 300": [16.0, 0.269, 17.7, 0.38, 12.3], "300 to 400": [13.4, 0.256, 12.6, 0.33, 12.5], "400 to 500": [10.5, 0.185, 6.2, 0.23, 13.5], "500 to 600": [8.1, 0.181, 3.9, 0.17, 16.5], "600 to 700": [8.1, 0.237, 4.1, 0.19, 19.7], "700 to 800": [5.1, 0.281, 2.5, 0.2, 11.6], "800 to 900": [4.6, 0.266, 1.7, 0.18, 5.2], "900 to 1000": [3.7, 0.141, 0.6, 0.1, 2.6], "1000 to 1100": [0.3, 0.031, 0.0, 0.04, 0.2]}}, "dielectric_response": {"method": "Perturbation theory in r²SCAN+rVV10 by our DFT code, on a shifted 2×2×2 mesh, with the ions' part from the harmonic modes at Γ. One soft mode can dominate that part in a cell, so these are medians over every cell.", "known_error": "These weren't themselves checked against measurements. In 356 oxide cells both constants were a median 2% above those of a method in VASP, whose static constant erred by about 25% against measured oxides. That one was 1.6 to 1.8 times too high for five of nine films with much La or Zr, and only 0.4 to 0.6 of the four highest measured constants, those of Nb₂O₅, SrTa₂O₆, LaLuO₃ and a bismuth borate.", "electronic_dielectric_constant": 4.01, "static_dielectric_constant": 18.5, "mean_born_charges_e": {"Al": 3.26, "La": 4.46, "O": -2.37, "Ta": 5.77}}, "run_times": ["r²SCAN+rVV10 relaxation, perturbation theory with a field and Allen–Feldman sums in our DFT code, 6 runs (98 to 99 atoms): 426 to 668 s each on 16 vCPUs (AMD EPYC)."]}